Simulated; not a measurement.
{"formula": "CaPd2Ga5", "space_group": "Immm", "property": "optical response and colour of a metal", "method": {"name": "r²SCAN", "program": "dft", "known_error": "In our tests on 21 metals, its reflectance near 633 nm missed the measured one by 4 percentage points in the median, but by 19 to 28 in copper, TiN and AuAl₂, and in an earlier test by 38 in VN."}, "notes": ["The spectrum is that of independent particles, without local fields or spin–orbit coupling. The free electrons' damping isn't calculated, but taken as 0.1 eV. The transitions between bands are smeared by 0.1 eV, and their lifetimes, which would smooth peaks and dips, are left out.", "A reflectance is a flat surface's at normal incidence, and the colour is that of its mirror reflection in daylight. They and ε are means over polarisations. The film is free-standing and has that mean ε, and the sunlight is AM1.5G. The sphere is far smaller than the wavelength, and a value for a range is a mean over photon energy.", "The lowest plasmon is taken as the first energy at which ε₁ rises through zero with an ε₂ under 2, or under 5 if that zero is sharp. The strongest peak of energy loss can lie far higher. Over 8 eV ε₁ often grazes zero, so the plasmon can be many eV wide, and another zero could have counted. Its energy hasn't been tested against measurement."], "values": {"unscreened_plasma_energy_of_free_electrons_eV": 5.33, "least_unscreened_plasma_energy_over_polarisations_eV": 4.71, "polarisation_of_plasmon_and_onset": "along a", "lowest_plasmon_eV": 13.85, "interband_onset_eV": null, "reflectance_percent": {"450 nm": 63, "550 nm": 69, "633 nm": 69, "650 nm": 69}, "permittivity_at_633_nm": {"ε1": -14, "ε2": 26}, "interband_ε2": {"0.5 eV": 56, "0.75 eV": 54, "1 eV": 37, "1.25 eV": 39, "1.5 eV": 35, "2 eV": 24, "3 eV": 9.7, "5 eV": 6.1}, "plasmonic_quality_−ε1/ε2_at_633_nm": 0.54, "colour_CIELAB": {"L*": 86, "a*": -2, "b*": 5, "C*": 5}, "sunlight_absorbed_by_an_opaque_piece_percent": 32, "daylight_through_a_10_nm_film_percent": 20, "width_of_hyperbolic_range_eV": 0.0, "absorption_of_a_small_sphere_in_water_um2_per_um3": {"400 to 700 nm": 16, "700 to 1350 nm": 3.8}, "mean_interband_ε2_from_800_to_2500_nm": 43}, "structure": {"cell": {"a": 3.995, "b": 7.236, "c": 9.976}, "sites": [["Ca", "2a", 0, 0, 0], ["Pd", "4j", 0.5, 0, 0.2562], ["Ga", "2d", 0.5, 0, 0.5], ["Ga", "8l", 0, 0.1933, 0.3583]], "relaxed_in": "r²SCAN", "starting_structure": "a calculated one from the Alexandria database"}, "ground_state": {"method": "r²SCAN", "program": "dft", "energy_above_hull_meV_per_atom": 49, "magnetic_order": "none"}, "notes_on_the_results": {"notes": ["The free electrons' plasma energy is 5.33 eV (5.8 along a, 4.7 along b and 5.4 along c). The plasmon is given for light polarised along a, where the crystal conducts best. With the transitions between bands, the lowest plasmon lies at 13.85 eV, where that polarisation's ε₁ rises through zero and ε₂, with the free electrons' part, is 0.58.", "For light polarised along a, the ε₂ of the transitions between bands is already over 1 at 0.3 eV, the lowest energy that is looked at, so no onset is given. A clear window, in which it stays under 1 just above the plasmon, is looked for only where the plasmon lies under 5 eV.", "At 633 nm, depending on the polarisation, it reflects 69% along a, 68% along b and 70% along c, a contrast of 2 points.", "The absorption of a small sphere of it in water has no strong, clear peak between 0.5 and 5 eV, but rises to 86 μm² per μm³ by 5 eV. The sphere's plasmon needs ε₁ near −3.5 and a small ε₂."]}, "run_times": {"this_property": ["r²SCAN single point with independent-particle optics (8 atoms, 432 k-points, 216-point k-mesh for the optics, 115 bands, k·p interpolation between the k-points): 79 s on 4 vCPUs (AMD EPYC)."]}}